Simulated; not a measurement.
{"formula": "C26H28CoN2O10", "space_group": "P-1", "property": "orbital make-up of the electronic states", "method": {"name": "r²SCAN+rVV10, with Löwdin's projections of the states", "program": "our DFT code", "known_error": "In our tests on 61 crystals, our DFT code and VASP agreed within 0.05 eV on a centre and 1 point on a share nine times in ten, but another choice of orbitals often changes a share by 10 to 60% of itself, and typically moves a centre by 0.1 eV, or by 0.3 for an early metal's d and 0.7 for a metal's p."}, "notes": ["Our DFT code projects the states on free atoms' orbitals, made orthogonal by Löwdin's method, and our own script averages over energy, so counts and shares are approximate.", "The remaining notes are on the crystal's structure and ground state.", "Without a U, the gap in r²SCAN+rVV10 of a compound with moments on an open d shell can be several times too narrow.", "r²SCAN+rVV10 can choose the wrong magnetic order, or give one to a crystal that really has none."], "caution": "The crystal's structure or ground state is in some doubt; see the notes after the results.", "values": {"filled_shells": null, "shares_of_the_band_edges_percent": null}, "structure": {"cell": {"a": 6.194, "b": 6.866, "c": 15.363, "alpha": 98.64, "beta": 95.66, "gamma": 115}, "sites": [["N", "2i", 0.1808, 0.1291, 0.1326], ["H", "2i", 0.0003, 0.6336, 0.3078], ["H", "2i", 0.0557, 0.1349, 0.3408], ["H", "2i", 0.1375, 0.9479, 0.8194], ["H", "2i", 0.1047, 0.6784, 0.9364], ["H", "2i", 0.1477, 0.6782, 0.4682], ["H", "2i", 0.1537, 0.337, 0.9233], ["H", "2i", 0.1424, 0.181, 0.5884], ["H", "2i", 0.2702, 0.7869, 0.0314], ["H", "2i", 0.2641, 0.6954, 0.749], ["H", "2i", 0.3023, 0.5793, 0.5811], ["H", "2i", 0.299, 0.2339, 0.7505], ["H", "2i", 0.3803, 0.2867, 0.9318], ["H", "2i", 0.3838, 0.8651, 0.599], ["H", "2i", 0.483, 0.7819, 0.9031], ["Co", "1a", 0, 0, 0], ["C", "2i", 0.0563, 0.1099, 0.1999], ["C", "2i", 0.1639, 0.1546, 0.2887], ["C", "2i", 0.187, 0.6705, 0.3309], ["C", "2i", 0.2409, 0.6648, 0.1713], ["C", "2i", 0.2703, 0.6956, 0.4211], ["C", "2i", 0.3384, 0.6935, 0.2681], ["C", "2i", 0.3313, 0.2249, 0.6123], ["C", "2i", 0.4115, 0.2208, 0.309], ["C", "2i", 0.4211, 0.2033, 0.1527], ["C", "2i", 0.4186, 0.2519, 0.7021], ["C", "2i", 0.4558, 0.744, 0.5992], ["C", "2i", 0.4583, 0.7504, 0.7607], ["C", "2i", 0.4874, 0.2548, 0.5504], ["O", "2i", 0.0132, 0.5727, 0.1469], ["O", "2i", 0.199, 0.8209, 0.978], ["O", "2i", 0.2431, 0.28, 0.96], ["O", "2i", 0.3918, 0.7379, 0.1208], ["O", "2i", 0.3882, 0.2325, 0.4644]], "relaxed_in": "r²SCAN+rVV10", "starting_structure": "a measured one from the Crystallography Open Database"}, "ground_state": {"method": "r²SCAN+rVV10", "program": "our DFT code", "energy_above_hull_meV_per_atom": 168, "magnetic_order": "ferromagnetic", "kind_of_order_is_decided_in_this_method": false}, "notes_on_the_results": {"notes": ["A run for this analysis departs from the ground state's: the gap between the same k-points is 1.45 eV in place of 1.76. So one of the two isn't converged, or they are in different states. For that reason its figures, which follow, don't count as the crystal's values. Filled states per atom, of the shells that this analysis covers, with their centre, and in brackets their mean energies around the 10% and the 90% mark: N 2p, 3.3 electrons at −5.15 eV (−8.76 to −2.64); H 1s, 0.6 electrons at −7.27 eV (−10.20 to −4.24); Co 3d, 7.2 electrons at −1.88 eV (−5.24 to −0.07); C 2p, 2.6 electrons at −6.09 eV (−9.95 to −2.44); O 2p, 4.7 electrons at −5.07 eV (−9.08 to −2.00). Energies are from the valence-band top, and states are counted down to −12 eV. A shell may have gaps between its marks, and a little weight in a distant band can pull either one far out.", "A run for this analysis departs from the ground state's: the gap between the same k-points is 1.45 eV in place of 1.76. So one of the two isn't converged, or they are in different states. For that reason its figures, which follow, don't count as the crystal's values. States within 0.3 eV of the valence-band top: 82% Co 3d, 5% N 2p, 5% O 2p, 4% C 2p, 1% H 1s and 3% in other orbitals. The highest filled state itself is 89% Co 3d, 5% C 2p and 4% O 2p. States within 0.3 eV of the conduction-band bottom: 95% Co 3d, 3% O 2p and 1% H 1s. The lowest empty state itself is 95% Co 3d, 3% O 2p and 1% H 1s. The analysis covers only N 2p, H 1s, Co 3d, C 2p and O 2p, so any other shell, such as the s of Co, counts among the other orbitals, however large its part. The other spin's edge lies 0.29 eV below the top and 0.47 eV above the bottom. The top and the bottom have the same spin.", "The remaining notes are on the crystal's structure and ground state.", "The magnetic order is undecided, since the lowest states are too close to rank with confidence."]}, "run_times": {"this_property": ["Our DFT code, r²SCAN+rVV10 single point with density of states, 2 runs (67 atoms, 360-point k-mesh for the density of states, spin-polarised): 8.5 min (108 k-points) and 10 min (60 k-points) on 16 vCPUs."]}}